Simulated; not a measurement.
{"formula": "Sr2InRhO5", "space_group": "Cmc2_1", "property": "spontaneous polarisation and its reversal", "method": {"name": "r²SCAN, with a search for a non-polar structure from which the Berry phase could be followed, at 0 K", "program": "The DFT code, with our own scripts for that search", "known_error": "In our tests on eight crystals a second program repeated the reference's energy within about 4 meV per atom, but those references all had sound paths to their crystals, and lay less than 200 meV per atom above them."}, "notes": ["The reference was relaxed with its symmetry held, and is given with its own axes, origin and order of sites.", "The search went on to far references, which take a large shear, or a shift of over 1.2 Å for some atom or 0.56 Å as a root mean square.", "Of two far references that were found, DFT was given only the one that a learned potential, PET-OMat, chose after relaxing each itself. No value here is the potential's.", "References were sought only in the crystal's primitive cell. An antipolar order that needs a larger cell wasn't tried, and could lie far lower, even below the crystal.", "The remaining notes are on the crystal's structure and ground state.", "The gap of an oxide of Zn, Cd, In or tetravalent Sn in r²SCAN is often half the real one."], "values": {"spontaneous_polarisation_μC_per_cm2": null, "switching_barrier_upper_bound_meV_per_atom": null, "polar_well_depth_upper_bound_meV_per_atom": 19.4, "ideal_switching_field_upper_bound_MV_per_cm": null, "reference_energy_above_the_crystal_meV_per_atom": 19.4, "reference_structure": {"space_group": "Cmcm", "cell": {"a": 3.409, "b": 14.877, "c": 9.369}, "sites": [["Sr", "8f", 0, 0.3682, 0.032], ["In", "4c", 0, 0.0126, 0.25], ["Rh", "4c", 0, 0.7245, 0.25], ["O", "4a", 0, 0, 0], ["O", "4c", 0, 0.5877, 0.25], ["O", "4c", 0, 0.8714, 0.25], ["O", "8f", 0, 0.2151, 0.1185]]}}, "structure": {"cell": {"a": 3.384, "b": 13.609, "c": 10.876}, "sites": [["Sr", "4a", 0, 0.0995, 0], ["Sr", "4a", 0, 0.1437, 0.3722], ["In", "4a", 0, 0.4598, 0.2123], ["Rh", "4a", 0, 0.2239, 0.6383], ["O", "4a", 0, 0.0739, 0.6096], ["O", "4a", 0, 0.2732, 0.0191], ["O", "4a", 0, 0.2999, 0.253], ["O", "4a", 0, 0.3795, 0.6714], ["O", "4a", 0, 0.5009, 0.3915]], "relaxed_in": "r²SCAN", "starting_structure": "a calculated one from the Alexandria database"}, "ground_state": {"method": "r²SCAN", "program": "dft", "energy_above_hull_meV_per_atom": 114, "magnetic_order": "none"}, "notes_on_the_results": {"notes": ["No polarisation or barrier is given. The reference is a non-polar structure halfway to the reversed crystal, but it has no gap, or one under 0.15 eV, in r²SCAN (whose gaps are usually too narrow). Each atom is taken straight to a nearby place of its kind in the reversed copy, so routes on which a group turns far, and most on which layers slide, aren't tried.", "A far one, in space group Cccm, lies 133 meV per atom above the crystal. It gives no polarisation, since it has no gap, or one under 0.15 eV, in r²SCAN (whose gaps are usually too narrow)."]}, "run_times": {"this_property": ["r²SCAN relaxation, 5 runs (18 atoms): from 14 s (45 k-points, 8 steps) to 35 s (180 k-points, 5 steps) on 16 vCPUs (Intel Xeon), summing to 2.0 min.", "r²SCAN single point (18 atoms, 432 k-points): 37 s on 16 vCPUs (Intel Xeon).", "The learned potential PET-OMat, screening of polarisation-switching paths (18 atoms, 2 paths): 12 s on 4 vCPUs (AMD EPYC).", "Together these used 43 vCPU-minutes."]}}